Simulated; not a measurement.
{"step": "CH3NH* → CH3* + NH*", "face": "Al₃Sc(111)", "about": "Part of a network of reactions for the thermal atomic layer deposition of Al3Sc on itself. The slab was cut from the crystal at rev-vdW-DF2's lattice (a = 4.094 Å), and is 7.3 Å thick, with its lowest 50% of atoms held and Al and Sc outermost. In rev-vdW-DF2 it had the lowest surface energy of 9 endings of 5 low-index faces that aren't polar, each in its smallest cell, at chemical potentials midway between those of the film's equilibria with its two neighbouring solids. In rev-vdW-DF2's tests of this slab with Cl, CO and an adatom, a finer k-mesh than the energies' moved an energy of adsorption by up to 0.03 eV (2.3%), a wider cell (where the site was the same) by 0.04 eV (2.8%), and more held layers by 0.11 eV (7.6%), where the percentages are of those energies' mean size.", "method": "Plane-wave PAW DFT in our DFT code. rev-vdW-DF2 made the structures and vibrations, from starts that learned potentials proposed, and r²SCAN+rVV10, optB88-vdW and RPBE are single points on those structures. optB88-vdW is close kin to rev-vdW-DF2, so their agreement shows little, and RPBE has no dispersion, so it binds large fragments too weakly. A star marks what is adsorbed. Each fragment is alone in its cell on a clean face, where a film that grows is crowded and rough. Energies are electronic, with no zero-point energy unless they say so. The slab is Al48Sc16, with its lowest 32 atoms held, in a cell of 1.16 nm² by 25 Å, with a dipole correction. Its k-mesh is 2×2 shifted for structures and 3×3 shifted for energies, which are extrapolated from a Gaussian smearing of 0.2 eV. Each energy had a search for lower electronic states. rev-vdW-DF2's also tested for a magnet, and the other methods have spin only where it found one. Wavenumbers are with the slab held still, so by the reduced mass the stretch of a bond to one of its atoms is too low, by up to about half where that atom is much the lighter. Reactants and products are each at their lowest found, and apart, from runs that aren't among those timed here. Atoms count as bonded within 1.22 times the sum of their covalent radii plus 0.1 Å, and hollows of different stacking aren't told apart.", "search": "The learned potential PET-MAD began 18 scans and 40 guesses with the bonds half made, and refined the lowest, which it also tried at 24 other places. Another learned potential climbed from 32 copies of the lowest tops. DFT tried 2 of the lowest paths, and a lower one may exist. Moves between sites and conformers are taken to be faster than the step. One calculator jumped between all these structures, which is the likely cause of any warning on its trajectory's energy.", "known_errors": ["Against 15 barriers of small molecules on Ru, Rh, Ir and NiAl, derived from measurements (three are those of functionals that match molecular beams, one of them RPBE), the mean absolute error was 0.41 eV (46% of the mean size) in rev-vdW-DF2, 0.50 (55%) in r²SCAN+rVV10, 0.35 (39%) in optB88-vdW and 0.16 (18%) in RPBE. On average rev-vdW-DF2 put the 7 from the gas 0.56 eV (77%) too low, the 5 splittings on the surface 0.29 eV (31%) too low and the 3 recombinations 0.28 eV (22%) too high. In rev-vdW-DF2, 29 differences between them of over 0.2 eV (0.87 on average) were 58% off, and 86% had the right sign. So rev-vdW-DF2 missed our pass mark (0.2 eV and 25%, with differences under 50% off and 85% right in sign). RPBE met it. Trends between faces are barely tested. No measured case had a halogen, a precursor or a large ligand, or was on Mo or a silicide.", "A random 162 steps were searched again on PET-MAD alone, about three times as hard and from another seed. In rev-vdW-DF2 its top was over 0.1 eV lower (about 14% of a typical barrier) in 24, and that much higher in 11. Only 10 of the lower ones were converged saddles that lead to the products, and those were at most 0.5 eV lower.", "As a test of the program alone, VASP made r²SCAN+rVV10 single points on the same structures for 1099 steps of smaller fragments without spin. Its barriers differed from our DFT code's by a mean 0.004 eV (0.6% of their mean size), and by at most 0.03."], "outcome": "The top is a saddle that was converged on DFT's forces, with a negative curvature along its mode. DFT relaxations from its two sides gave the structures before and after it. Those could stop at 0.05 eV/Å, so either may be a shelf and no true minimum.", "top_above_the_reactants_eV": {"rev-vdW-DF2": 1.31, "r²SCAN+rVV10": 1.33, "optB88-vdW": 1.28, "RPBE": 1.42, "range": "0.14 eV, 10% of their mean size (0.05 eV without RPBE)"}, "reaction_energy_eV": {"rev-vdW-DF2": -0.9, "r²SCAN+rVV10": -1.02, "optB88-vdW": -0.96, "RPBE": -0.73, "range": "0.29 eV, 32% of their mean size (0.12 eV without RPBE)", "signs": "agree"}, "rates": {"about": "By transition-state theory, at kT/h over the highest in free energy of the top and the two sides, with no tunnelling, diffusion or count of equivalent paths. Where two fragments meet, a constant is per site, and is to be multiplied by both coverages. The adsorbate's atoms vibrate harmonically on a rigid slab, with imaginary modes and those under 50 cm⁻¹ raised to that, which understates the entropy of what is loosely bound.", "°C": [200, 300, 400], "forward": {"rev-vdW-DF2_zero_point_change_to_the_top_eV": -0.16, "rev-vdW-DF2_prefactor_over_the_top_at_300_°C_per_s": "1.3e+13", "log10_rate_constant_per_s": {"rev-vdW-DF2": [0.7, 2.9, 4.6], "r²SCAN+rVV10": [0.4, 2.7, 4.4], "optB88-vdW": [1.0, 3.2, 4.8], "RPBE": [-0.5, 2.0, 3.7], "range": [1.5, 1.2, 1.1], "range_without_RPBE": [0.6, 0.5, 0.4]}}, "backward": {"rev-vdW-DF2_zero_point_change_to_the_top_eV": -0.04, "rev-vdW-DF2_prefactor_over_the_top_at_300_°C_per_s": "2.5e+13", "log10_rate_constant_per_s": {"rev-vdW-DF2": [-9.9, -5.8, -2.9], "r²SCAN+rVV10": [-11.4, -7.0, -3.9], "optB88-vdW": [-10.1, -6.0, -3.0], "RPBE": [-9.2, -5.2, -2.4], "range": [2.2, 1.8, 1.5], "range_without_RPBE": [1.5, 1.2, 1.0]}}}, "in_rev-vdW-DF2": {"apart": {"CH3NH*": "N to 1 Al and 1 Sc", "CH3*": "C to 1 Al and 1 Sc; H to 1 Sc", "NH*": "N to 2 Al and 1 Sc"}, "along_the_path": {"before": {"eV_against_the_top_on_the_structures_mesh": -1.24, "parting_C1–N5_Å": 1.48, "bonded": "C to 1 Sc; H to 1 Sc; N to 2 Al and 1 Sc"}, "top": {"eV_against_the_top_on_the_structures_mesh": 0.0, "parting_C1–N5_Å": 2.16, "bonded": "C to 1 Sc; N to 2 Al and 1 Sc"}, "after": {"eV_against_the_top_on_the_structures_mesh": -2.14, "parting_C1–N5_Å": 3.56, "bonded": "C to 1 Al and 1 Sc; H to 1 Sc; N to 2 Al and 1 Sc"}}, "at_the_top": {"bonds_to_the_slab_Å": {"C1–Sc(s)": [2.53], "N5–Al(s)": [2.0, 2.0], "N5–Sc(s)": [2.15]}, "own_bonds_Å": {"C1–H2": 1.09, "C1–H3": 1.11, "C1–H4": 1.09, "N5–H6": 1.02}, "bader_charge_e": -1.36, "bader_charges_e": {"C1": -0.16, "H2": 0.04, "H3": 0.01, "H4": 0.04, "N5": -1.66, "H6": 0.38}, "work_function_eV": {"clean": 4.43, "with_it": 4.05}, "d_band_centre_of_the_bonded_atoms_when_clean_eV": 1.95, "moment_of_the_cell_μB": 0.24, "largest_move_of_a_slab_atom_Å": 0.19, "wavenumbers_cm-1": "491i 94 144 177 199 385 386 576 603 703 813 995 1327 1379 2853 3068 3150 3400", "structure_Å": "C1 0.00 0.00 2.50; H2 -0.72 -0.65 3.00; H3 0.92 -0.54 2.19; H4 0.21 0.95 2.99; N5 -1.38 0.79 1.04; H6 -1.88 1.09 1.88; Sc(s) 0.25 -0.14 -0.01; Al(s) -2.67 -0.26 -0.06; Al(s) -1.11 2.44 -0.06"}}, "run_times": ["a search for a fragment's poses with the learned potential PET-MAD (70 atoms): 169 s on 16 vCPUs (AMD EPYC).", "a search for a step's saddles with the learned potential PET-MAD (70 atoms): 2,125 s on 16 vCPUs (AMD EPYC).", "rev-vdW-DF2 search for a saddle and its ends in our DFT code, with the learned potential PET-MAD choosing the steps (70 atoms): 672 s on 16 vCPUs (Intel Xeon).", "rev-vdW-DF2 relaxation of a slab in our DFT code (64 atoms): 17 s on 16 vCPUs (AMD EPYC).", "rev-vdW-DF2 single point on a slab in our DFT code, with a search for lower electronic states, 3 runs (64 to 70 atoms): 14 to 318 s each on 16 vCPUs (AMD EPYC).", "r²SCAN+rVV10 single point on a slab in our DFT code, with a search for lower electronic states, 2 runs (64 to 70 atoms): 59 to 237 s each on 16 vCPUs (AMD EPYC).", "optB88-vdW single point on a slab in our DFT code, with a search for lower electronic states, 2 runs (64 to 70 atoms): 23 to 191 s each on 16 vCPUs (AMD EPYC).", "RPBE single point on a slab in our DFT code, with a search for lower electronic states, 2 runs (64 to 70 atoms): 12 to 177 s each on 16 vCPUs (AMD EPYC).", "searches for saddles and their ends with a learned potential, and not DFT (70 atoms): 15 s on one shared H100.", "rev-vdW-DF2 force constants of an adsorbate by finite differences in our DFT code (70 atoms): 497 s on 16 vCPUs (AMD EPYC)."]}